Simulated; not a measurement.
{"formula": "Li3Y3MnS8", "space_group": "R-3m", "property": "relaxed structure and formation energy", "method": {"name": "r²SCAN", "program": "dft", "known_error": "On compounds other than oxides and halides in our tests, it missed measured formation enthalpies by 0.06 eV per atom and volumes by 1.6% on average. Its competing phases and elements may have used any of our builds. Put on one zero, their energies agreed within 0.13 meV per atom in nine of ten, but about one magnetic run in fifty ended in another state."}, "notes": ["A learned potential took the relaxation's first steps, and DFT finished it. No distortion of lower symmetry was looked for, except any that an order of spins or orbitals brings, so the crystal may be unstable against one.", "The hull is built from a list of measured and predicted phases of these elements, in the same method. Most of those were relaxed by a learned potential and then loosely by DFT, which in a few left the potential's cell as it was.", "In our tests the cohesive energies of 22 transition metals missed by 0.4 eV per atom on average, and a compound carries its elements' errors in proportion.", "A label such as S1 counts that element's sites, in the structure's order.", "Our list of phases has no other structure of this formula, so none was compared.", "Its gap is called direct or indirect in the zone of the magnetic cell, which is twice as large as the crystal's primitive cell and folds its bands.", "r²SCAN can choose the wrong magnetic order, or give one to a crystal that really has none."], "caution": "Some of these results are doubtful; see the notes after them.", "values": {"formation_energy_eV_per_atom": -1.806, "energy_above_hull_meV_per_atom": 48, "cohesive_energy_eV_per_atom": 4.74, "band_gap_eV": 0.85, "gap_is_direct": false, "least_direct_gap_eV": 1.05, "density_g_per_cm3": 3.21, "volume_Å3_per_atom": 20.67, "magnetic_order": "antiferromagnetic", "kind_of_order_is_decided_in_this_method": true, "net_moment_μB_per_formula_unit": 0.0, "dimensions_of_bonding": 3, "is_polar": false, "nearest_neighbours_Å": {"Mn–S": 2.43, "Li–S": 2.66, "Y–S": 2.69}, "neighbours": {"Li": "6 S (4 at 2.66 and 2 at 2.68 Å) [LiS₆ octahedron, angles 80 to 100°]", "Y": "6 S (2 at 2.69 and 4 at 2.74 Å) [YS₆ octahedron, angles 78 to 102°]", "Mn": "6 S at 2.43 Å [MnS₆ octahedron]", "S1": "3 Li at 2.68 Å and 3 Y at 2.69 Å", "S2": "1 Mn at 2.43 Å, 2 Li at 2.66 Å and 2 Y at 2.74 Å"}, "shortest_distances_of_other_pairs_Å": {"Li–Y": 3.77, "Li–Mn": 3.77, "Li–Li": 3.83, "Y–Y": 3.83, "Y–Mn": 3.83}, "lowest_mixture_of_other_formulas": [{"formula": "LiYS2", "space_group": "R-3m", "share_of_atoms": 0.8, "formation_energy_eV_per_atom": -2.123, "structure_is_from": "the Materials Project"}, {"formula": "MnS2", "space_group": "P-3m1", "share_of_atoms": 0.2, "formation_energy_eV_per_atom": -0.782, "structure_is_by_analogy": true}], "energy_above_that_mixture_meV_per_atom": 48}, "structure": {"cell": {"a": 7.656, "c": 18.328}, "sites": [["Li", "9d", 0.5, 0, 0.5], ["Y", "9e", 0.5, 0, 0], ["Mn", "3a", 0, 0, 0], ["S", "6c", 0, 0, 0.2495], ["S", "18h", 0.1484, 0.8516, 0.0775]], "relaxed_in": "r²SCAN", "before_relaxation": {"source": "a calculated one from the Alexandria database", "space_group": "R-3m", "cell": {"a": 7.665, "c": 18.409}, "sites": [["Li", "9d", 0.5, 0, 0.5], ["Y", "9e", 0.5, 0, 0], ["Mn", "3a", 0, 0, 0], ["S", "6c", 0, 0, 0.249], ["S", "18h", 0.1478, 0.8522, 0.0774]]}}, "notes_on_the_results": {"notes": ["Through its 6 S, Li shares edges with 4 Li, 4 Y and 2 Mn, and corners with 6 Y. Through its 6 S, Y shares edges with 4 Li, 4 Y and 2 Mn, and corners with 6 Li. Through its 6 S, Mn shares edges with 6 Li and 6 Y.", "The formation energy is relative to bcc Li, hcp Y (ferromagnetic in r²SCAN, unlike the real metal; the moments lower that metal by about 40 meV per Y atom), antiferromagnetic δ-Mn (lower in r²SCAN than its usual form) and orthorhombic S₈.", "Without a U, the gap in r²SCAN of a compound with moments on an open d shell can be several times too narrow."]}, "run_times": {"relaxation_and_ground_state": ["The learned potential PET-OMat, first guess at the structure, which DFT may not use (15 atoms): 8 s on 4 vCPUs (AMD EPYC).", "r²SCAN single point, 4 runs (15 atoms, spin-polarised): from 17 s (4×4×4 k-mesh, light settings) to 29 s (128 k-points) on 4 vCPUs (Intel Xeon), summing to 92 s.", "r²SCAN single point, 4 runs (30 atoms, spin-polarised): from 9 s (32 k-points, light settings) to 37 s (64 k-points) on 16 vCPUs (Intel Xeon), summing to 86 s.", "r²SCAN relaxation (15 atoms, 4×4×4 k-mesh, spin-polarised, 6 steps): 20 s on 16 vCPUs (Intel Xeon).", "r²SCAN single point with band energies, 3 runs (30 atoms, 64 k-points, spin-polarised): from 63 s (bands at 39 k-points) to 2.1 min (bands at 97 k-points) on 16 vCPUs (Intel Xeon), summing to 4.4 min.", "Together these used 1.7 vCPU-hours."]}}